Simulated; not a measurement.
{"formula": "Rb3AcNp2S6", "space_group": "C2/m", "property": "refractive index and optical absorption", "method": {"name": "r²SCAN+rVV10 by independent particles, moved to HSE06's gap, without excitons, local fields, phonons or spin–orbit coupling", "program": "dft", "known_error": "In our test on PbTe, whose gap spin–orbit coupling nearly closes, this method falsely made it a solar cell of 28% efficiency."}, "notes": ["In a magnet one shift for all transitions is crude, and those within an ion's own shell, which colour many such crystals, are missing. With Np, spin–orbit coupling could lower the edge by anything from almost nothing to about 1.2 eV, and no value from this spectrum is corrected for that. If p, d or f levels of Np form a band edge, spin–orbit coupling mixes them, which can brighten a weak or forbidden transition, though not one that parity forbids, and can shrink the spread between polarisations. r²SCAN+rVV10 misplaces the f levels of Np, so the transitions from or to them are unreliable.", "Spin–orbit coupling, which is left out, splits a partly filled f shell, and may change the gap and this spectrum markedly.", "The onsets share the error of HSE06's gap. We have no test on such magnets, and in our tests on four magnetic dioxides of actinides HSE06 missed the measured gap by 0.3 eV on average.", "Coordinates of k are in the reciprocal axes of the conventional cell.", "The remaining notes are on the crystal's structure and ground state.", "A partly filled 5f shell has several states in r²SCAN, and a calculation can end in one that is up to 0.1 eV per atom above the lowest, with another gap and another ranking of the magnetic orders.", "The ground state's moments on neptunium are the spins alone, without the orbital moments that spin–orbit coupling brings. The real moments on neptunium, and their order, may be quite different, or they may vanish.", "r²SCAN puts the filled 5f levels of neptunium too high and the empty ones too low, so the real gap may be much wider than r²SCAN's.", "With spin–orbit coupling a gap in r²SCAN+rVV10 is usually too narrow, so it needn't be nearer the real one than the gap without.", "r²SCAN+rVV10 can choose the wrong magnetic order, or give one to a crystal that really has none."], "caution": "Some of these results are doubtful; see the notes after them.", "structure": {"cell": {"a": 7.385, "b": 12.791, "c": 7.992, "beta": 107.97}, "sites": [["Rb", "2a", 0, 0, 0], ["Rb", "4g", 0, 0.3353, 0], ["Ac", "2d", 0, 0.5, 0.5], ["Np", "4h", 0, 0.1668, 0.5], ["S", "4i", 0.2198, 0, 0.6996], ["S", "8j", 0.2402, 0.3266, 0.7001]], "relaxed_in": "r²SCAN+rVV10", "starting_structure": "a calculated one from the Alexandria database"}, "values": {"refractive_index_at_long_wavelengths": 2.24, "electronic_permittivity": 5.02, "refractive_index_at_589_nm": 2.62, "refractive_index_at_589_nm_by_polarisation": {"perpendicular to the ab plane": 2.15, "along b": 2.82, "along a": 2.83}, "birefringence_at_long_wavelengths": 0.268, "birefringence_at_589_nm": 0.679, "abbe_number": null, "onset_of_direct_absorption_at_1_per_μm_eV": 1.97, "onset_above_band_gap_eV": 0.26, "onset_of_direct_absorption_at_10_per_μm_eV": 2.4, "direct_absorption_at_589_nm_per_μm": 5.9, "efficiency_of_an_ideal_solar_cell_0.5_μm_thick_by_direct_absorption_percent": 19.6}, "ground_state": {"method": "r²SCAN+rVV10", "program": "dft", "energy_above_hull_meV_per_atom": 5, "magnetic_order": "ferromagnetic", "kind_of_order_is_decided_in_this_method": false}, "notes_on_the_results": {"notes": ["Spin–orbit coupling takes much of r²SCAN+rVV10's gap, so this spectrum, which lacks it, may be far from the real one.", "Every transition is moved up by 0.95 eV, which makes the least direct gap 1.96 eV, as in HSE06. The band gap in HSE06 is 1.71 eV, and without phonons nothing is absorbed between the two.", "The transition across r²SCAN+rVV10's least direct gap, at the zone-boundary point k = (0, 1, 0), is weak: its Kane energy 2|p|²/m is 0.68 eV, as a mean over polarisations. The first transition at that point whose mean Kane energy is 1 eV or more lies 2.32 eV higher.", "Some polarisation reaches 1 per μm at 1.96 eV, and at 2.45 eV all of them do, a spread of 0.49 eV. The first polarisation lies along b and the last perpendicular to the ab plane, 90° apart.", "Up to 9 eV, the mean ε₂, smoothed by 0.1 eV, has peaks of 2.8 at 2.6 eV, 2.3 at 3.2 eV and 4.9 at 6.0 eV.", "Light of 589 nm lies above the direct gap, so the index there is the real part of a complex one, which we haven't tested and which can change fast with the wavelength. The mean index doesn't rise from 656 nm to 486, where it is 2.53 and 2.50, so it has no Abbe number.", "Sunlight (AM1.5G) offers 22.2 mA/cm² above the band gap of 1.71 eV, of which a film 500 nm thick on a mirror, with no reflection at its front, absorbs 15.2 by direct transitions. With only the radiative loss of a perfect absorber with that gap, a film's efficiency would be 19.6%.", "The remaining notes are on the crystal's structure and ground state.", "The magnetic order is undecided, since the lowest states are too close to rank with confidence.", "The gap depends on the order: in r²SCAN+rVV10 and on the same k-points, another state, with opposed spins and no net moment, has a gap that is 0.13 eV wider."]}, "run_times": {"this_property": ["HSE06 single point with band energies, 2 runs (12 atoms, 3×3×3 k-mesh, bands at 6 k-points, spin-polarised): 5.2 to 8.7 min each on 32 vCPUs (Intel Xeon).", "PBEsol+U single point, 2 runs (12 atoms, 8 k-points, spin-polarised): 24 s to 3.8 min each on 4 vCPUs (Intel Xeon).", "PBEsol+U search for the lowest filling of the orbitals (12 atoms, 8 k-points, spin-polarised, light settings): 87 s on 4 vCPUs (Intel Xeon).", "r²SCAN+rVV10 single point with independent-particle optics, 2 runs (12 atoms, 108 k-points, spin-polarised): 3.1 min (1 k-point for the optics, 56 empty bands) and 16 min (100 empty bands, k·p interpolation between the k-points) on 16 vCPUs (Intel Xeon).", "Together these used 13 vCPU-hours."]}}